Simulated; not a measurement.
{"formula": "Pd12Ag3Al", "space_group": "P4/mmm", "property": "orbital make-up of the electronic states", "method": {"name": "r²SCAN, with Löwdin's projections of the states", "program": "our DFT code", "known_error": "In our tests on 61 crystals, our DFT code and VASP agreed within 0.05 eV on a centre and 1 point on a share nine times in ten, but another choice of orbitals often changes a share by 10 to 60% of itself, and typically moves a centre by 0.1 eV, or by 0.3 for an early metal's d and 0.7 for a metal's p."}, "notes": ["Our DFT code projects the states on free atoms' orbitals, made orthogonal by Löwdin's method, and our own script averages over energy, so counts and shares are approximate.", "A shell's centre is the mean energy of the middle 80% of its filled states, over all its element's atoms, and its marks are the means around their 10% and 90% points. Its count includes its share of the bonds, so a formally empty shell has one too.", "Energies are from the Fermi level, and states are counted down to −12 eV, or −17 for Al 3p. A shell may have gaps between its marks, so its centre is a mean and needn't be a level. Weight in a distant band can pull a mark far out, and the centre too.", "Densities of states are of both spins, and are converged to about 5%, except beside narrow peaks and in dips. Those at the Fermi level are averaged over about 0.1 eV, so beside a steep edge they take in its tail.", "The rest of the states lies in shells that aren't named, such as most elements' outer s, or in no orbital, as between the atoms. Most metals' empty p shells aren't projected on, so their neighbours' counts and shares take in part of that weight."], "structure": {"cell": {"a": 3.956, "c": 15.538}, "sites": [["Pd", "1a", 0, 0, 0], ["Pd", "1b", 0, 0, 0.5], ["Pd", "2g", 0, 0, 0.2541], ["Pd", "4i", 0, 0.5, 0.1269], ["Pd", "4i", 0, 0.5, 0.3826], ["Ag", "1c", 0.5, 0.5, 0], ["Ag", "2h", 0.5, 0.5, 0.2543], ["Al", "1d", 0.5, 0.5, 0.5]], "relaxed_in": "r²SCAN", "starting_structure": "a calculated one from the Alexandria database"}, "values": {"filled_shells": {"Pd 4d": {"electrons_per_atom": 9.4, "centre_eV": -2.43, "lower_mark_eV": -4.7, "upper_mark_eV": -0.6}, "Ag 4d": {"electrons_per_atom": 9.8, "centre_eV": -4.33, "lower_mark_eV": -5.3, "upper_mark_eV": -1.9}, "Al 3p": {"electrons_per_atom": 1.9, "centre_eV": -3.98, "lower_mark_eV": -5.7, "upper_mark_eV": -1.4}}, "states_at_the_fermi_level_per_eV_per_atom": 1.02, "mean_states_per_eV_per_atom_in_ranges_from_the_fermi_level": {"−1.5 to 0 eV": 1.64, "−0.3 to 0 eV": 1.07, "0 to 0.3 eV": 0.74, "0 to 1.5 eV": 0.35}, "shares_at_the_fermi_level_percent": {"Pd 4d": 85, "Ag 4d": 2, "Al 3p": 1, "the rest": 12}, "states_at_the_fermi_level_per_eV_per_atom_of_its_element": {"Pd 4d": 1.16, "Ag 4d": 0.094, "Al 3p": 0.19}}, "ground_state": {"method": "r²SCAN", "program": "our DFT code", "energy_above_hull_meV_per_atom": 25, "magnetic_order": "none"}, "notes_on_the_results": {"notes": ["Within 1.5 eV of the Fermi level the density of states, per eV and atom and averaged over about 0.1 eV, is highest (2.29) at −0.80 eV. Within 1.5 eV of the Fermi level it is lowest (0.19) at +0.60 eV."]}, "run_times": {"this_property": ["Our DFT code, r²SCAN single point with density of states (16 atoms, 243 k-points, 1,445-point k-mesh for the density of states): 22 s on 16 vCPUs (AMD EPYC)."]}}